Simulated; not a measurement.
{"step": "Al(acac)(CH3)* → Al(CH3)* + acac*", "abbreviations": {"acac": "acetylacetonate, C5H7O2"}, "face": "η₂-CuAl(001)", "about": "Part of a network of reactions for the thermal atomic layer deposition of CuAl on itself. The slab was cut from the crystal at rev-vdW-DF2's lattice (a = 12.064, b = 4.085, c = 6.914 Å), and is 11.3 Å thick, with its lowest 70% of atoms held and Al and Cu outermost. That cell is monoclinic, with β = 124.9°. In rev-vdW-DF2 it had the lowest surface energy of 43 endings of 6 low-index faces that aren't polar, each in its smallest cell, at chemical potentials midway between those of the film's equilibria with its two neighbouring solids. In rev-vdW-DF2's tests of this slab with Cl, CO and an adatom, a finer k-mesh than the energies' moved an energy of adsorption by up to 0.02 eV (1.6%), a wider cell (where the site was the same) by 0.01 eV (1.1%), and more held layers by 0.05 eV (3.6%), where the percentages are of those energies' mean size. The film is taken to be this form of the crystal, though it may grow in another, or be amorphous.", "method": "Plane-wave PAW DFT in our DFT code. rev-vdW-DF2 made the structures and vibrations, from starts that learned potentials proposed, and r²SCAN+rVV10, optB88-vdW and RPBE are single points on those structures. optB88-vdW is close kin to rev-vdW-DF2, so their agreement shows little, and RPBE has no dispersion, so it binds large fragments too weakly. A star marks what is adsorbed. Each fragment is alone in its cell on a clean face, where a film that grows is crowded and rough. Energies are electronic, with no zero-point energy unless they say so. The slab is Al60Cu55, with its lowest 80 atoms held, in a cell of 1.23 nm² by 30 Å, with a dipole correction. Its k-mesh is 2×2 shifted for structures and 3×3 shifted for energies, which are extrapolated from a Gaussian smearing of 0.2 eV. Each energy had a search for lower electronic states. rev-vdW-DF2's also tested for a magnet, and the other methods have spin only where it found one. Wavenumbers are with the slab held still, so by the reduced mass the stretch of a bond to one of its atoms is too low, by up to about half where that atom is much the lighter. Reactants and products are each at their lowest found, and apart, from runs that aren't among those timed here. Atoms count as bonded within 1.22 times the sum of their covalent radii plus 0.1 Å, and hollows of different stacking aren't told apart.", "search": "The learned potential PET-MAD began 32 scans, and refined the lowest, which it also tried at 24 other places. Another learned potential climbed from 32 copies of the lowest tops. DFT tried 2 of the lowest paths, and a lower one may exist. Moves between sites and conformers are taken to be faster than the step. One calculator jumped between all these structures, which is the likely cause of any warning on its trajectory's energy.", "known_errors": ["Against 15 barriers of small molecules on Ru, Rh, Ir and NiAl, derived from measurements (three are those of functionals that match molecular beams, one of them RPBE), the mean absolute error was 0.41 eV (46% of the mean size) in rev-vdW-DF2, 0.50 (55%) in r²SCAN+rVV10, 0.35 (39%) in optB88-vdW and 0.16 (18%) in RPBE. On average rev-vdW-DF2 put the 7 from the gas 0.56 eV (77%) too low, the 5 splittings on the surface 0.29 eV (31%) too low and the 3 recombinations 0.28 eV (22%) too high. In rev-vdW-DF2, 29 differences between them of over 0.2 eV (0.87 on average) were 58% off, and 86% had the right sign. So rev-vdW-DF2 missed our pass mark (0.2 eV and 25%, with differences under 50% off and 85% right in sign). RPBE met it. Trends between faces are barely tested. No measured case had a halogen, a precursor or a large ligand, or was on Mo or a silicide.", "In all 26 whole reactions that were checked against tabulated enthalpies (of metal halides, carbonyls and RuO₄), all four methods put the way from the gaseous precursor to the film too far uphill, by a mean 1.6 to 1.9 eV a molecule (47% to 57% of the mean size). Their spread doesn't show this error, and how it's shared among the steps is unknown.", "A random 162 steps were searched again on PET-MAD alone, about three times as hard and from another seed. In rev-vdW-DF2 its top was over 0.1 eV lower (about 14% of a typical barrier) in 24, and that much higher in 11. Only 10 of the lower ones were converged saddles that lead to the products, and those were at most 0.5 eV lower.", "As a test of the program alone, VASP made r²SCAN+rVV10 single points on the same structures for 1099 steps of smaller fragments without spin. Its barriers differed from our DFT code's by a mean 0.004 eV (0.6% of their mean size), and by at most 0.03."], "outcome": "The top is a saddle that was converged on DFT's forces, with a negative curvature along its mode. DFT relaxations from its two sides gave the structures before and after it. Those could stop at 0.05 eV/Å, so either may be a shelf and no true minimum.", "top_above_the_reactants_eV": {"rev-vdW-DF2": 1.76, "r²SCAN+rVV10": 1.94, "optB88-vdW": 1.78, "RPBE": 1.3, "range": "0.64 eV, 38% of their mean size (0.18 eV without RPBE)"}, "reaction_energy_eV": {"rev-vdW-DF2": 1.27, "r²SCAN+rVV10": 1.49, "optB88-vdW": 1.28, "RPBE": 0.67, "range": "0.82 eV, 70% of their mean size (0.22 eV without RPBE)", "signs": "agree"}, "rates": {"about": "By transition-state theory, at kT/h over the highest in free energy of the top and the two sides, with no tunnelling, diffusion or count of equivalent paths. Where two fragments meet, a constant is per site, and is to be multiplied by both coverages. The adsorbate's atoms vibrate harmonically on a rigid slab, with imaginary modes and those under 50 cm⁻¹ raised to that, which understates the entropy of what is loosely bound.", "°C": [200, 300, 400], "forward": {"rev-vdW-DF2_zero_point_change_to_the_top_eV": -0.03, "rev-vdW-DF2_prefactor_over_the_top_at_300_°C_per_s": "9.2e+14", "log10_rate_constant_per_s": {"rev-vdW-DF2": [-3.6, -0.3, 2.1], "r²SCAN+rVV10": [-5.5, -1.8, 0.8], "optB88-vdW": [-3.7, -0.4, 2.0], "RPBE": [1.3, 3.8, 5.5], "range": [6.8, 5.6, 4.7], "range_without_RPBE": [1.9, 1.5, 1.3]}}, "backward": {"rev-vdW-DF2_zero_point_change_to_the_top_eV": -0.01, "rev-vdW-DF2_prefactor_over_the_top_at_300_°C_per_s": "2.3e+12", "log10_rate_constant_per_s": {"rev-vdW-DF2": [7.2, 8.1, 8.7], "r²SCAN+rVV10": [7.6, 8.5, 9.1], "optB88-vdW": [7.1, 8.1, 8.7], "RPBE": [5.7, 6.9, 7.7], "range": [1.9, 1.6, 1.4], "range_without_RPBE": [0.5, 0.4, 0.4]}}}, "in_rev-vdW-DF2": {"apart": {"Al(acac)(CH3)*": "Al to 2 Al and 1 Cu; O to 1 Al (×2); C to 1 Al", "Al(CH3)*": "Al to 3 Al and 1 Cu", "acac*": "O to 1 Al (×2)"}, "along_the_path": {"before": {"eV_against_the_top_on_the_structures_mesh": -1.66, "parting_Al1–O11_Å": 1.87, "bonded": "Al to 1 Al and 1 Cu; C to 1 Al; O to 1 Al (×2)"}, "top": {"eV_against_the_top_on_the_structures_mesh": 0.0, "parting_Al1–O11_Å": 3.25, "bonded": "Al to 2 Al and 1 Cu; O to 1 Al (×2)"}, "after": {"eV_against_the_top_on_the_structures_mesh": -0.16, "parting_Al1–O11_Å": 4.42, "bonded": "Al to 2 Al and 2 Cu; O to 1 Al (×2)"}}, "at_the_top": {"bonds_to_the_slab_Å": {"Al1–Cu(s)": [2.34], "Al1–Al(s)": [2.52, 3.0], "O11–Al(s)": [1.8], "O19–Al(s)": [1.82]}, "own_bonds_Å": {"Al1–C2": 1.97, "C6–C10": 1.5, "C10–O11": 1.29, "C10–C12": 1.4, "C12–C14": 1.4, "C14–C15": 1.5, "C14–O19": 1.29}, "bader_charge_e": "not given, as its basins were doubtful", "work_function_eV": {"clean": 4.09, "with_it": 3.38}, "d_band_centre_of_the_bonded_atoms_when_clean_eV": -3.45, "largest_move_of_a_slab_atom_Å": 0.41, "wavenumbers_cm-1": "43i 30 37 60 61 72 89 93 112 117 140 167 170 180 219 226 321 360 446 485 519 608 616 623 625 631 789 932 941 994 1007 1008 1023 1153 1188 1260 1338 1341 1368 1395 1397 1407 1410 1412 1431 1485 1517 2913 2927 2930 2971 2981 3004 3021 3045 3047 3110", "structure_Å": "Al1 0.00 0.00 1.99; C2 0.03 -0.14 3.96; H3 0.06 -1.19 4.29; H4 -0.85 0.35 4.41; H5 0.93 0.36 4.33; C6 4.81 -0.80 3.50; H7 4.18 -1.66 3.79; H8 5.49 -1.17 2.71; H9 5.39 -0.47 4.37; C10 3.95 0.29 2.93; O11 3.25 -0.01 1.90; C12 3.88 1.55 3.54; H13 4.42 1.68 4.48; C14 3.14 2.64 3.08; C15 3.01 3.89 3.90; H16 1.94 4.09 4.08; H17 3.54 3.82 4.86; H18 3.40 4.74 3.31; O19 2.52 2.65 1.94; Al(s) -1.89 -1.05 -0.09; Cu(s) 0.57 -0.92 -0.08; Al(s) -0.43 1.72 0.20; Al(s) 3.03 -0.64 0.23; Al(s) 2.81 2.99 0.17"}}, "run_times": ["a search for a fragment's poses with the learned potential PET-MAD (134 atoms): 1,528 s on 16 vCPUs (Intel Xeon).", "a search for a step's saddles with the learned potential PET-MAD (134 atoms): 1,106 s on 16 vCPUs (Intel Xeon).", "rev-vdW-DF2 search for a saddle and its ends in our DFT code, with the learned potential PET-MAD choosing the steps (134 atoms): 1,176 s on 16 vCPUs (AMD EPYC).", "rev-vdW-DF2 relaxation of a slab in our DFT code (115 atoms): 109 s on 16 vCPUs (Intel Xeon).", "rev-vdW-DF2 single point on a slab in our DFT code, with a search for lower electronic states, 3 runs (115 to 134 atoms): 36 to 521 s each on 16 vCPUs (AMD EPYC).", "r²SCAN+rVV10 single point on a slab in our DFT code, with a search for lower electronic states, 2 runs (115 to 134 atoms): 228 to 360 s each on 16 vCPUs (AMD EPYC).", "optB88-vdW single point on a slab in our DFT code, with a search for lower electronic states, 2 runs (115 to 134 atoms): 82 to 135 s each on 16 vCPUs (AMD EPYC, Intel Xeon).", "RPBE single point on a slab in our DFT code, with a search for lower electronic states, 2 runs (115 to 134 atoms): 83 to 85 s each on 16 vCPUs (AMD EPYC).", "searches for saddles and their ends with a learned potential, and not DFT (134 atoms): 38 s on one shared H100.", "rev-vdW-DF2 force constants of an adsorbate by finite differences in our DFT code, 4 runs (134 atoms): 651 to 1,966 s each on 16 vCPUs (AMD EPYC, Intel Xeon)."]}